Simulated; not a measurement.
{"formula": "Sr2MgRh3Zn4", "space_group": "P-4m2", "property": "orbital make-up of the electronic states", "method": {"name": "r²SCAN, with Löwdin's projections of the states", "program": "our DFT code", "known_error": "In our tests on 61 crystals, our DFT code and VASP agreed within 0.05 eV on a centre and 1 point on a share nine times in ten, but another choice of orbitals often changes a share by 10 to 60% of itself, and typically moves a centre by 0.1 eV, or by 0.3 for an early metal's d and 0.7 for a metal's p."}, "notes": ["Our DFT code projects the states on free atoms' orbitals, made orthogonal by Löwdin's method, and our own script averages over energy, so counts and shares are approximate.", "A shell's centre is the mean energy of the middle 80% of its filled states, over all its element's atoms, and its marks are the means around their 10% and 90% points. Its count includes its share of the bonds, so a formally empty shell has one too.", "In our tests against measurement (in arXiv:1505.05245 and arXiv:2007.11150), r²SCAN put the d states of Zn and Cd 1.6 to 3.2 eV too high.", "Energies are from the Fermi level, and states are counted down to −12 eV, or −17 for Zn 3d. A shell may have gaps between its marks, so its centre is a mean and needn't be a level. Weight in a distant band can pull a mark far out, and the centre too.", "Densities of states are of both spins, and are converged to about 5%, except beside narrow peaks and in dips. Those at the Fermi level are averaged over about 0.1 eV, so beside a steep edge they take in its tail.", "The empty d shell of Sr is projected on for the shares, and not for the counts.", "The d shell of Sr is wide enough to take in part of the neighbours' states, so its weight at the Fermi level can be too high."], "caution": "Some of these results are doubtful; see the notes after them.", "values": {"filled_shells": {"Rh 4d": {"electrons_per_atom": 9.0, "centre_eV": -1.82, "lower_mark_eV": -3.3, "upper_mark_eV": -0.9}, "Zn 3d": {"electrons_per_atom": 10.0, "centre_eV": -7.15, "lower_mark_eV": -7.3, "upper_mark_eV": -6.9}}, "states_at_the_fermi_level_per_eV_per_atom": 0.41, "mean_states_per_eV_per_atom_in_ranges_from_the_fermi_level": {"−1.5 to 0 eV": 0.87, "−0.3 to 0 eV": 0.39, "0 to 0.3 eV": 0.37, "0 to 1.5 eV": 0.46}, "shares_at_the_fermi_level_percent": {"Rh 4d": 33, "Sr 4d": 20, "Zn 3d": 1, "the rest": 46}, "states_at_the_fermi_level_per_eV_per_atom_of_its_element": {"Sr 4d": 0.41, "Rh 4d": 0.45, "Zn 3d": 0.011}}, "structure": {"cell": {"a": 4.204, "c": 11.048}, "sites": [["Sr", "2g", 0, 0.5, 0.268], ["Mg", "1a", 0, 0, 0], ["Rh", "1b", 0.5, 0.5, 0], ["Rh", "2g", 0, 0.5, 0.628], ["Zn", "1c", 0.5, 0.5, 0.5], ["Zn", "1d", 0, 0, 0.5], ["Zn", "2g", 0, 0.5, 0.8556]], "relaxed_in": "r²SCAN", "starting_structure": "a calculated one from the Alexandria database"}, "ground_state": {"method": "r²SCAN", "program": "our DFT code", "energy_above_hull_meV_per_atom": 81, "magnetic_order": "none"}, "notes_on_the_results": {"notes": ["Within 1.5 eV of the Fermi level the density of states, per eV and atom and averaged over about 0.1 eV, is highest (2.13) at −1.35 eV. It stays above half of that from −2.08 to −1.12 eV, which reaches beyond those 1.5 eV. Within 1.5 eV of the Fermi level it is lowest (0.34) at +0.25 eV.", "The rest of the states lies in shells that aren't named, such as most elements' outer s, or in no orbital, as between the atoms. At the Fermi level it is so large that the named shells are a poor description. Most metals' empty p shells aren't projected on, so their neighbours' counts and shares take in part of that weight."]}, "run_times": {"this_property": ["Our DFT code, r²SCAN single point with density of states, 2 runs (10 atoms, 324 k-points, 1,536-point k-mesh for the density of states): 57 to 67 s each on 16 vCPUs (Intel Xeon).", "Of these, the runs added for the analysis of the shells (methods run: r²SCAN) used 18 vCPU-minutes.", "Of these, the runs added for the analysis of the Fermi level (methods run: r²SCAN) used 15 vCPU-minutes.", "A calculation may also rest on runs that weren't added for it."]}}